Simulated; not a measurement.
{"formula": "K2Pd2US4", "space_group": "C2/m", "property": "Bader charges", "method": {"name": "r²SCAN, with Bader's analysis of the density", "program": "our DFT code", "known_error": "In our tests on over 100 crystals, our DFT code's and VASP's mean charges of an element differed by 0.01 e in the median, and by about 0.3 e at most, in perchlorates, where our DFT code's match a calculation with all the electrons."}, "notes": ["Sites are numbered by element in the order of the structure's list, and are given only where an element's atoms differ by 0.05 e or more.", "A Bader charge is not an oxidation state: in a salt it's usually smaller, and in an alloy it also counts how the atoms share the space.", "Our own script averages the atoms' charges, and gives any maximum of the density on a bond between two like atoms of a non-metal or metalloid to those atoms.", "Electrons between the atoms, as in an electride, count as an atom's unless the density has a maximum there.", "The values leave out spin–orbit coupling.", "The remaining notes are on the crystal's structure and ground state.", "A partly filled 5f shell has several states in r²SCAN, and a calculation can end in one that is up to 0.1 eV per atom above the lowest, with another gap and another ranking of the magnetic orders. In our tests, r²SCAN's volumes for metals with moments on uranium ran from 4% too small to 7% too large.", "DFT can miss strong correlation in the 5f bands of uranium, so the real states at the Fermi level may be quite different.", "r²SCAN can give a metal moments that are too large, or that the real one lacks, and can choose the wrong order."], "caution": "The crystal's structure or ground state is in some doubt; see the notes after the results.", "values": {"mean_charges_e": {"K": 0.81, "Pd": 0.08, "U": 2.08, "S": -0.97}, "charges_of_unlike_sites_e": {"S1": -0.84, "S2": -1.1}, "mean_basin_volumes_Å3": {"K": 20.9, "Pd": 18.4, "U": 18.5, "S": 27.2}}, "structure": {"cell": {"a": 14.526, "b": 3.981, "c": 7.58, "beta": 110.02}, "sites": [["K", "4i", 0.1347, 0, 0.5702], ["Pd", "4i", 0.3123, 0, 0.9858], ["U", "2a", 0, 0, 0], ["S", "4i", 0.1906, 0, 0.1885], ["S", "4i", 0.484, 0, 0.2305]], "relaxed_in": "r²SCAN", "starting_structure": "a calculated one from the Alexandria database"}, "ground_state": {"method": "r²SCAN", "program": "our DFT code", "energy_above_hull_meV_per_atom": 47, "magnetic_order": "antiferromagnetic"}, "notes_on_the_results": {"notes": ["The remaining notes are on the crystal's structure and ground state.", "The ground state's moments on uranium are the spins alone, without the orbital moments that spin–orbit coupling brings. The real moments on uranium, and their order, may be quite different, and in many such metals they vanish.", "The ground state's bands, in r²SCAN, touch or overlap only slightly, and that functional can close a real gap.", "Spin–orbit coupling takes the ground state's density of states at the Fermi level from 0.19 to 0.29 per eV per atom."]}, "run_times": {"this_property": ["Our DFT code, r²SCAN single point with Bader charges (18 atoms, 252 k-points, spin-polarised): 20 min on 16 vCPUs (Intel Xeon)."]}}